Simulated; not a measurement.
{"formula": "CsCuC2", "space_group": "P4_2/mmc", "property": "Bader charges", "method": {"name": "r²SCAN, with Bader's analysis of the density", "program": "our DFT code", "known_error": "In our tests on over 100 crystals, our DFT code's and VASP's mean charges of an element differed by 0.01 e in the median, and by about 0.3 e at most, in perchlorates, where our DFT code's match a calculation with all the electrons."}, "notes": ["A Bader charge is not an oxidation state: in a salt it's usually smaller, and in an alloy it also counts how the atoms share the space.", "Our own script averages the atoms' charges, and gives any maximum of the density on a bond between two like atoms of a non-metal or metalloid to those atoms.", "The remaining notes are on the crystal's structure and ground state.", "In an intermetallic compound, boride, carbide or silicide of a transition metal, the gap in r²SCAN can be too wide as well as too narrow."], "values": {"mean_charges_e": {"Cs": 0.83, "Cu": 0.4, "C": -0.61}, "mean_basin_volumes_Å3": {"Cs": 42.7, "Cu": 29.8, "C": 19.1}}, "structure": {"cell": {"a": 4.906, "c": 9.311}, "sites": [["Cs", "2e", 0, 0, 0.25], ["Cu", "2b", 0.5, 0.5, 0], ["C", "4k", 0.1271, 0.5, 0.5]], "relaxed_in": "r²SCAN", "starting_structure": "a calculated one from the Materials Cloud three-dimensional crystals database, as copied in the data set Massive Atomic Diversity"}, "ground_state": {"method": "r²SCAN", "program": "our DFT code", "energy_above_hull_meV_per_atom": 265, "magnetic_order": "none"}, "run_times": {"this_property": ["Our DFT code, r²SCAN single point with Bader charges (8 atoms, 192 k-points): 11 s on 4 vCPUs (AMD EPYC)."]}}